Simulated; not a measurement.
{"formula": "MgHg2S3", "space_group": "Imm2", "property": "point defect", "of": {"defect": "Mg vacancy"}, "method": {"name": "r²SCAN+rVV10 supercell at one k-point, searched from several starting structures in PBEsol, corrected for its size, and set against HSE06's band edges", "program": "VASP 6.6.1, with our DFT code for the band edges and the permittivity, and pydefect 0.10.1 for the correction"}, "notes": ["Charges from +4 to −2 were calculated, in a supercell of 48 atoms whose images lie 10.1 Å apart. There, at one mean-value k-point, away from Γ, VASP relaxed 46 defect structures with PBEsol, and then, with r²SCAN+rVV10, the best at each charge that the defect held. A relaxation stops, often at its first step in the second functional, once it is predicted to gain under 4 meV more in the first or 8 meV in the second, and that gain is counted. One that runs out of steps may have up to 50 meV left. The size correction (after Kumagai and Oba) uses a static permittivity of 13.0 to 15.6 by axis.", "At a charge of 0 or above, the vacancy's holes can bond the anions around it in many ways. So further starting structures brought those anions together, or moved one towards the empty site. The most promising new structures, if any, were also relaxed in r²SCAN+rVV10, and count where it finds them clearly lower. A still lower one isn't ruled out.", "Only the nearest neighbours are listed, so longer bonds may be left out.", "The remaining notes are on the crystal's structure and ground state.", "Without spin–orbit coupling, a narrow gap in r²SCAN+rVV10 of a compound of Sb, Te, Hg or Tl can be too wide as well as too narrow."], "caution": "Some of these results are doubtful; see the notes after them.", "structure": {"cell": {"a": 4.125, "b": 12.313, "c": 5.781}, "sites": [["Mg", "2a", 0, 0, 0], ["Hg", "4d", 0, 0.3348, 0.0057], ["S", "2b", 0, 0.5, 0.2739], ["S", "4d", 0, 0.161, 0.2455]], "relaxed_in": "r²SCAN+rVV10", "starting_structure": "a calculated one from the Alexandria database"}, "values": {"host_band_gap_eV": 1.54, "stable_charges": [4, 2, 0, -2], "transition_levels": [{"charges": "+4/+2", "above_valence_band_eV": 0.44, "below_conduction_band_eV": 1.1}, {"charges": "+2/0", "above_valence_band_eV": 0.79, "below_conduction_band_eV": 0.75}, {"charges": "0/-2", "above_valence_band_eV": 0.81, "below_conduction_band_eV": 0.73}], "formation_energy_with_fermi_level_at_valence_band_top_eV": {"+4": -0.73, "+3": 0.0, "+2": 0.15, "+1": 1.28, "0": 1.72, "-1": 3.19, "-2": 3.34}, "formation_energy_with_fermi_level_in_mid_gap_eV": 1.68, "growth_for_these_energies": {"favours_the_defect": "most", "chemical_potentials_from_elements_at_0_K_eV": {"Mg": -3.38}, "in_equilibrium_with": ["the phases into which the crystal would decompose, in its place", "solid MgS from the Materials Project", "solid MgS₂ (structure by analogy)"]}, "opposite_growth": {"chemical_potentials_from_elements_at_0_K_eV": {"Mg": -2.92}, "in_equilibrium_with": ["the phases into which the crystal would decompose, in its place", "elemental Hg", "solid HgS from the Materials Project", "solid MgS from the Materials Project"], "adds_to_formation_energy_eV": 0.47}}, "ground_state": {"method": "r²SCAN+rVV10", "program": "our DFT code", "energy_above_hull_meV_per_atom": 54, "magnetic_order": "none"}, "notes_on_the_results": {"notes": ["Aligned by the mean electrostatic potential, HSE06's valence-band top lies 0.36 eV below r²SCAN+rVV10's, and its conduction-band bottom 0.25 eV above r²SCAN+rVV10's, whose gap is 0.93 eV with the supercell's settings. These values leave out spin–orbit coupling, which narrows the ground state's gap by 0.02 eV. Unless it is said below, a deep level stays put while those edges move, so its depth changes by that edge's shift.", "The level (+4/+2) takes more than one electron at once (negative U), and there the charge +3 lies 0.29 eV higher. The level (+2/0) takes more than one electron at once (negative U), and there the charge +1 lies 0.34 eV higher. The level (0/−2) takes more than one electron at once (negative U), and there the charge −1 lies 0.67 eV higher.", "At a charge of −2, its 4 nearest S (at first 2.44 Å away) move about 0.2 Å inwards. At a charge of 0, one S atom nearby moves 1.0 Å towards the site, and then has 1 S at 2.09 Å, while one other S atom moves 0.9 Å. At a charge of +2, one S atom nearby moves 2.3 Å, into the empty site, and then has 2 S at 2.09 Å. At a charge of +4, one S atom nearby moves 2.1 Å, into the empty site, and then has 2 S at 1.99 to 2.12 Å, while one other S atom moves 2.0 Å towards the site, and 4 atoms have between them formed 3 S–S bonds of 1.99 to 2.12 Å.", "These energies put the crystal 54 meV per atom above its competing phases of other formulas, so it is taken as level with them, which narrows the chemical potentials' range or fixes them.", "At a charge of +4 the defect can capture an electron from the conduction-band bottom, which frees 0.81 eV. Its luminescence isn't settled, since with the atoms held the charge of +3 didn't stay on the defect, so these numbers are only for information. The atoms then rearrange, by 21.2 amu^½ Å in mass-weighted distance, and give 0.99 eV to phonons, which is more than that, so it gives off no light. Of that relaxation, 0.12 eV is the correction for the cell's size, mostly for the ions' polarisation beyond it. The motion and its forces are only those within the cell. An atom moves by 1.5 Å or more, so that distance is too long if a like site lies nearer. By the forces that set off that motion, the phonons' mean energy is 5 meV, and so the Huang–Rhys factor is 204. The two states' parabolas cross 0.01 eV up, which is the classical barrier to capture without light. Any error in HSE06's gap passes into these energies. This capture is at the level (+4/+3), 0.73 eV above the valence-band top and 0.81 eV below the conduction-band bottom. That isn't among the levels above, since the state at a charge of +3 misses being stable by 0.29 eV where it comes nearest. In that state, with one unpaired electron and 63% of the atoms' spin on two S, one S atom nearby moves 2.4 Å, into the empty site, and then has 2 S at 2.01 to 2.07 Å.", "With the Fermi level less than 0.18 eV above the valence-band top its energy is below zero, so it would form until it had pushed the Fermi level back. No growth is in equilibrium with so unstable a crystal. Its own atoms' chemical potentials are on average 0.05 eV higher than those that are used, and one element's may be many times that, which would shift the formation energies, but not the levels.", "Another form of this crystal is 1 meV per atom lower, so this one may be unstable to a distortion that this supercell can't hold."], "on_the_method": {"known_error": "This sort of defect wasn't checked systematically, but donors' levels deeper than 0.1 eV were 0.4 eV from measured ones on average, and anion vacancies' 0.6 eV; formation energies were 0.5 eV off for Schottky and Frenkel pairs, nearly all in halides, and a like calculation of neutral oxygen vacancies was 0.8 eV off."}}, "run_times": {"this_property": ["Our DFT code, r²SCAN single point, 2 runs (6 atoms): 4 s (64 k-points) and 12 s (243 k-points) on 4 vCPUs (Intel Xeon 6975P-C).", "Our DFT code, r²SCAN single point with band energies (6 atoms, 144 k-points, bands at 162 k-points): 7 s on 16 vCPUs (AMD EPYC).", "Our DFT code, r²SCAN single point with band energies (6 atoms, 144 k-points, bands at 4 k-points): 7 s on 4 vCPUs (Intel Xeon Platinum 8488C).", "Our DFT code, HSE06 single point (6 atoms, 135 k-points): 48 s on 16 vCPUs (AMD EPYC).", "Our DFT code, r²SCAN single point with band energies (6 atoms, 135 k-points, bands at 4 k-points): 10 s on 4 vCPUs (AMD EPYC).", "Our DFT code, r²SCAN DFPT Γ-point phonons, permittivity and Born charges with their ground state (6 atoms, 144 k-points, 972-point k-mesh for the density and further k-points of its own for the field's response): 58 s on 16 vCPUs (AMD EPYC).", "pydefect, finite-size charge corrections, 46 runs: 2 to 3 s each on 4 vCPUs (AMD EPYC), summing to 2.0 min.", "Its runs, timed or not, include those on the perfect crystal, and any on an element, but not those behind its hull of competing phases."]}}